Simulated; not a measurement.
{"formula": "YZnAl", "space_group": "C2/m", "property": "plasma frequency and Fermi velocity", "method": {"name": "r²SCAN", "program": "The DFT code and BoltzTraP2 26.3.1", "known_error": "In our tests on 28 metals, its plasma frequencies missed the measured ones by 13% in the median and were mostly too high, most of all in the magnets Fe and FeSn, at 1.7 and 2.6 times the measured."}, "notes": ["BoltzTraP2 interpolated the bands from 485 irreducible k-points. The sums over the Fermi surface are at 300 K, without spin–orbit coupling. The plasma frequency is Drude's, unscreened. All electrons are taken to have one mean free path λ, which isn't calculated. Correlations that make electrons heavier are left out.", "These are the figures of the magnetic order that is given, and can change much with that order."], "caution": "The crystal's structure or ground state is in some doubt; see the notes after the results.", "values": {"plasma_frequency_eV": 3.55, "rms_fermi_velocity_1e5_m_per_s": 4.72, "resistivity_times_mean_free_path_1e-16_ohm_m2": 19.6, "lowest_plasma_frequency_eV": 3.33, "highest_plasma_frequency_eV": 3.92, "resistivity_times_mean_free_path_along_best_axis_1e-16_ohm_m2": 16.9, "resistivity_times_mean_free_path_along_worst_axis_1e-16_ohm_m2": 21.6, "spin_polarisation_of_current_percent": 23}, "structure": {"cell": {"a": 10.465, "b": 4.433, "c": 7.186, "beta": 132.65}, "sites": [["Y", "4i", 0.0324, 0, 0.2852], ["Zn", "4i", 0.337, 0, 0.2935], ["Al", "4i", 0.3335, 0, 0.8778]], "relaxed_in": "r²SCAN", "starting_structure": "a calculated one from the Alexandria database"}, "ground_state": {"method": "r²SCAN", "program": "dft", "energy_above_hull_meV_per_atom": 2, "magnetic_order": "ferromagnetic"}, "notes_on_the_results": {"notes": ["The plasma frequency is 3.92 eV at 5° from the normal to the bc plane, 3.35 along b and 3.33 at 5° from c, with a root mean square of 3.55.", "The resistivity times λ is 16.9 × 10⁻¹⁶ Ω m² normal to the bc plane, 21.1 along c and 21.6 along b, with a harmonic mean of 19.6.", "The mean plasma frequency is 2.78 eV for the majority spin and 2.21 eV for the minority spin, which add in squares. In these sums the two spins have 0.26 and 0.18 states per eV and atom, with root-mean-square velocities of 4.78 and 4.64 × 10⁵ m/s. With one relaxation time, the current's spin polarisation is 23%, in favour of the majority spin.", "The remaining notes are on the crystal's structure and ground state.", "DFT often gives a metal weak moments that the real one lacks, so this one's may not be real."]}, "run_times": {"this_property": ["r²SCAN single point with band energies, 3 runs (6 atoms, 768 k-points, spin-polarised): from 15 s (bands at 163 k-points) to 20 s (bands at 320 k-points) on 16 vCPUs (Intel Xeon), summing to 54 s.", "BoltzTraP2, band interpolation and Boltzmann transport, 2 runs (6 atoms, 10 bands): 7 s (163 irreducible k-points) and 7 s (485 irreducible k-points) on 4 vCPUs (Intel Xeon).", "Together these used 15 vCPU-minutes."]}}